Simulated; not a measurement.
{"formula": "Cs2Sn2SeS2", "space_group": "C2/m", "property": "relaxed structure and formation energy", "method": {"name": "r²SCAN+rVV10", "program": "dft"}, "notes": ["A learned potential took the relaxation's first steps, and DFT finished it. No distortion of lower symmetry was looked for, except any that an order of spins or orbitals brings, so the crystal may be unstable against one.", "The values with spin–orbit coupling rest on a further run, with no atom moved. All the others leave it out.", "The hull is built from a list of measured and predicted phases of these elements, in the same method. Most of those were relaxed by a learned potential and then loosely by DFT, which in a few left the potential's cell as it was.", "The formation energy is relative to bcc Cs, grey Sn, trigonal Se and orthorhombic S₈.", "Our list of phases has no other structure of this formula, so none was compared."], "caution": "Some of these results are doubtful; see the notes after them.", "values": {"formation_energy_eV_per_atom": -0.935, "energy_above_hull_meV_per_atom": 59, "cohesive_energy_eV_per_atom": 3.41, "band_gap_eV": 0.71, "gap_is_direct": false, "least_direct_gap_eV": 0.87, "density_g_per_cm3": 4.65, "volume_Å3_per_atom": 33.0, "magnetic_order": "none", "formation_energy_with_spin_orbit_eV_per_atom": -0.93, "band_gap_with_spin_orbit_eV": 0.7, "least_direct_gap_with_spin_orbit_eV": 0.85, "dimensions_of_bonding": 3, "is_polar": false, "nearest_neighbours_Å": {"Sn–S": 2.62, "Sn–Se": 2.67, "Cs–S": 3.47}, "neighbours": {"Cs": "5 S (1 at 3.47, 2 at 3.55 and 2 at 3.89 Å), 2 Se at 3.63 Å and 1 Sn at 3.76 Å", "Sn": "2 S at 2.62 Å, 1 Se at 2.67 Å and 2 Sn at 3.41 Å [SnS₂Se, with angles of 99 and 103°]", "Se": "2 Sn at 2.67 Å (180° apart) and 4 Cs at 3.63 Å", "S": "2 Sn at 2.62 Å (99° apart) and 5 Cs (1 at 3.47, 2 at 3.55 and 2 at 3.89 Å)"}, "shortest_distances_of_other_pairs_Å": {"Cs–Cs": 3.99}, "lowest_mixture_of_other_formulas": [{"formula": "CsSnS2", "space_group": "Pnma", "share_of_atoms": 0.571, "formation_energy_eV_per_atom": -1.012, "structure_is_from": "Alexandria"}, {"formula": "Cs3SnSe3", "space_group": "C2/c", "share_of_atoms": 0.333, "formation_energy_eV_per_atom": -1.247, "structure_is_by_analogy": true}, {"formula": "Sn", "share_of_atoms": 0.095}], "energy_above_that_mixture_meV_per_atom": 59}, "structure": {"cell": {"a": 13.615, "b": 3.99, "c": 10.055, "beta": 122.24}, "sites": [["Cs", "4i", 0.4452, 0, 0.6655], ["Sn", "4i", 0.2284, 0, 0.1198], ["Se", "2a", 0, 0, 0], ["S", "4i", 0.1962, 0, 0.6797]], "relaxed_in": "r²SCAN+rVV10", "before_relaxation": {"source": "a calculated one from the Alexandria database", "space_group": "C2/m", "cell": {"a": 14.06, "b": 4.071, "c": 10.246, "beta": 122.89}, "sites": [["Cs", "4i", 0.4427, 0, 0.6679], ["Sn", "4i", 0.2263, 0, 0.1208], ["Se", "2a", 0, 0, 0], ["S", "4i", 0.1978, 0, 0.681]]}}, "notes_on_the_results": {"notes": ["Through its 1 Se and 2 S, Sn shares corners with 3 Sn (Sn–S/Se–Sn 99 to 180°). That count leaves out Cs.", "No moments survive from a start with parallel spins.", "The band gap is indirect, from a point near k = (0, 0.11, 0) to the zone-boundary point k = (1, 0, 0). The least direct gap lies at Γ. Here k is in the reciprocal axes of the conventional cell.", "At its size, the gap in r²SCAN+rVV10 is typically 20 to 40% too narrow, by our tests, and can be under half the real one."], "on_the_method": {"known_error": "On compounds with a large volume per atom in our tests, it missed measured formation enthalpies by 0.06 eV per atom and volumes by 1.7% on average. Its competing phases and elements may have used any of our builds. Put on one zero, their energies agreed within 0.13 meV per atom in nine of ten, but about one magnetic run in fifty ended in another state."}}, "run_times": {"relaxation_and_ground_state": ["The learned potential PET-MAD, first guess at the structure, which DFT may not use (7 atoms): 14 s on 4 vCPUs (AMD EPYC).", "r²SCAN+rVV10 single point, 3 runs (7 atoms): from 6 s (60 k-points) to 34 s (180 k-points) on 4 vCPUs (Intel Xeon), summing to 57 s.", "r²SCAN+rVV10 relaxation (7 atoms, 80 k-points, 7 steps): 11 s on 16 vCPUs (Intel Xeon).", "r²SCAN+rVV10 single point with band energies (7 atoms, 108 k-points, bands at 179 k-points): 15 s on 16 vCPUs (Intel Xeon).", "r²SCAN+rVV10 single point with band energies, 2 runs (7 atoms, 108 k-points): 14 s (bands at 15 k-points) and 17 s (bands at 51 k-points) on 4 vCPUs (Intel Xeon).", "r²SCAN+rVV10+SOC single point with band energies (7 atoms, 60 k-points, bands at 10 k-points): 11 s on 16 vCPUs (Intel Xeon).", "Together these used 17 vCPU-minutes."]}}